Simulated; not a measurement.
{"formula": "YCu2Zn2", "space_group": "I4/mmm", "property": "plasma frequency and Fermi velocity", "method": {"name": "r²SCAN", "program": "The DFT code and BoltzTraP2 26.3.1", "known_error": "In our tests on 28 metals, its plasma frequencies missed the measured ones by 13% in the median and were mostly too high, most of all in the magnets Fe and FeSn, at 1.7 and 2.6 times the measured."}, "notes": ["BoltzTraP2 interpolated the bands from 244 irreducible k-points. The sums over the Fermi surface are at 300 K, without spin–orbit coupling. The plasma frequency is Drude's, unscreened. All electrons are taken to have one mean free path λ, which isn't calculated. Correlations that make electrons heavier are left out."], "structure": {"cell": {"a": 3.902, "c": 10.905}, "sites": [["Y", "2a", 0, 0, 0], ["Cu", "4e", 0, 0, 0.3906], ["Zn", "4d", 0, 0.5, 0.25]], "relaxed_in": "r²SCAN", "starting_structure": "a calculated one from the Alexandria database"}, "values": {"plasma_frequency_eV": 6.71, "rms_fermi_velocity_1e5_m_per_s": 7.76, "resistivity_times_mean_free_path_1e-16_ohm_m2": 8.76, "lowest_plasma_frequency_eV": 6.04, "highest_plasma_frequency_eV": 7.02, "resistivity_times_mean_free_path_along_best_axis_1e-16_ohm_m2": 7.84, "resistivity_times_mean_free_path_along_worst_axis_1e-16_ohm_m2": 11.4}, "ground_state": {"method": "r²SCAN", "program": "dft", "energy_above_hull_meV_per_atom": 55, "magnetic_order": "none"}, "notes_on_the_results": {"notes": ["The plasma frequency is 7.02 eV in the ab plane and 6.04 along c, with a root mean square of 6.71. On their own k-mesh, these sums have 0.48 states per eV and atom at the Fermi level.", "The resistivity times λ is 7.84 × 10⁻¹⁶ Ω m² in the ab plane and 11.4 along c, with a harmonic mean of 8.76."]}, "run_times": {"this_property": ["r²SCAN single point with band energies, 3 runs (5 atoms, 512 k-points): from 11 s (bands at 89 k-points) to 25 s (bands at 320 k-points) on 4 vCPUs (AMD EPYC), summing to 52 s.", "BoltzTraP2, band interpolation and Boltzmann transport, 2 runs (5 atoms, 5 bands): 9 s (244 irreducible k-points) and 10 s (89 irreducible k-points) on 4 vCPUs (AMD EPYC).", "Together these used 4.7 vCPU-minutes."]}}